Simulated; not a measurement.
{"formula": "K2NaSb", "space_group": "P6_3/mmc", "property": "Mössbauer parameters", "of": {"nucleus": "121Sb"}, "method": {"name": "r²SCAN+rVV10", "program": "dft", "known_error": "In our tests its isomer shifts missed 16 measured ones by 0.5 mm/s on average, and its quadrupole couplings missed 83 measured ones of various elements, three of them Sb's, by 10% in the median."}, "notes": ["The parameters are for atoms at rest. Velocities are for the γ ray of 37.13 keV. The coupling is eQVzz, for the ground level's tabulated quadrupole moment Q of −543 mb (Stone, IAEA, INDC(NDS)-0833, 2021).", "The isomer shift is against InSb, from the density at the nucleus by a straight line that is fitted to the measured shifts of 16 sites. In our tests that line put InSb itself at +0.47 mm/s, and not at zero. How well it ranks similar crystals hasn't been tested.", "Spin–orbit coupling is left out, which can move the gradients at and beside Sb. In our tests it moved some heavy elements' by next to nothing, and Bi's in Bi₂Se₃ by over half.", "The remaining notes are on the crystal's structure and ground state.", "Without spin–orbit coupling, a narrow gap in r²SCAN+rVV10 of a compound of Sb, Te, Hg or Tl can be too wide as well as too narrow.", "With spin–orbit coupling a gap in r²SCAN+rVV10 is usually too narrow, so it needn't be nearer the real one than the gap without."], "structure": {"cell": {"a": 5.585, "c": 10.905}, "sites": [["K", "4f", "1/3", "2/3", 0.5856], ["Na", "2b", 0, 0, 0.25], ["Sb", "2c", "1/3", "2/3", 0.25]], "relaxed_in": "r²SCAN+rVV10", "starting_structure": "a calculated one, made by putting other elements into a structure from the Materials Project or the Crystallography Open Database and relaxing it with the learned potential PET-OMat"}, "values": {"sites": {"Sb": {"isomer_shift_mm_per_s": 1.15, "quadrupole_coupling_mm_per_s": -0.31, "Vzz_1e21_V_per_m2": 0.7, "asymmetry": 0, "Vzz_axis": "along c"}}}, "ground_state": {"method": "r²SCAN+rVV10", "program": "dft", "energy_above_hull_meV_per_atom": 0, "magnetic_order": "none"}, "notes_on_the_results": {"notes": ["By Löwdin's projections, Sb's valence shell holds 1.76 s and 4.79 p electrons, of which the p orbital along the axis of Vzz holds 1.60 electrons, and the two across it 1.59 each on average. These counts move charge from anions to cations, so they compare only between sites with like neighbours, and to about 0.03 electron. In our tests an imbalance of under 0.2 electron followed the gradient poorly. In a few test crystals an s electron was worth about −19 mm/s of shift, and a p electron +1."]}, "run_times": {"this_property": ["r²SCAN+rVV10 single point with electric field gradients (8 atoms, 196 k-points): 16 s on 4 vCPUs (Intel Xeon).", "r²SCAN+rVV10 single point (8 atoms, 196 k-points): 15 s on 4 vCPUs (Intel Xeon).", "Together these used 2.1 vCPU-minutes."]}}